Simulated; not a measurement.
{"formula": "Mn3Fe", "space_group": "I4/mmm", "property": "plasma frequency and Fermi velocity", "method": {"name": "r²SCAN", "program": "The DFT code and BoltzTraP2 26.3.1", "known_error": "In our tests on 28 metals, its plasma frequencies missed the measured ones by 13% in the median and were mostly too high, most of all in the magnets Fe and FeSn, at 1.7 and 2.6 times the measured."}, "notes": ["BoltzTraP2 interpolated the bands from 180 irreducible k-points. The sums over the Fermi surface are at 300 K, without spin–orbit coupling. The plasma frequency is Drude's, unscreened. All electrons are taken to have one mean free path λ, which isn't calculated. Correlations that make electrons heavier are left out.", "These are the figures of the magnetic order that is given, and can change much with that order.", "The remaining notes are on the crystal's structure and ground state.", "r²SCAN puts the magnetic metals Cr, Fe and Co too low in energy beside many of their compounds, so one that has been made can seem unstable, most of all where that element is among its competing phases.", "r²SCAN can give a metal moments that are too large, or that the real one lacks, and can choose the wrong order.", "r²SCAN's large moments on Mn made several metals' volumes over 5% too large in our tests."], "caution": "The crystal's structure or ground state is in some doubt; see the notes after the results.", "values": {"plasma_frequency_eV": 3.0, "rms_fermi_velocity_1e5_m_per_s": 3.04, "resistivity_times_mean_free_path_1e-16_ohm_m2": 18.5, "lowest_plasma_frequency_eV": 2.52, "highest_plasma_frequency_eV": 3.22, "resistivity_times_mean_free_path_along_best_axis_1e-16_ohm_m2": 17.2, "resistivity_times_mean_free_path_along_worst_axis_1e-16_ohm_m2": 22.0, "spin_polarisation_of_current_percent": 8}, "structure": {"cell": {"a": 3.84, "c": 14.484}, "sites": [["Mn", "4c", 0, 0.5, 0], ["Mn", "4d", 0, 0.5, 0.25], ["Mn", "4e", 0, 0, 0.1264], ["Fe", "4e", 0, 0, 0.378]], "relaxed_in": "r²SCAN", "starting_structure": "a calculated one from the Alexandria database"}, "ground_state": {"method": "r²SCAN", "program": "dft", "energy_above_hull_meV_per_atom": 57, "magnetic_order": "ferrimagnetic", "kind_of_order_is_decided_in_this_method": false}, "notes_on_the_results": {"notes": ["The plasma frequency is 3.22 eV in the ab plane and 2.52 along c, with a root mean square of 3.00.", "The resistivity times λ is 17.2 × 10⁻¹⁶ Ω m² in the ab plane and 22.0 along c, with a harmonic mean of 18.5.", "The mean plasma frequency is 2.21 eV for the majority spin and 2.04 eV for the minority spin, which add in squares. In these sums the two spins have 0.13 and 0.37 states per eV and atom, with root-mean-square velocities of 4.35 and 2.41 × 10⁵ m/s. With one relaxation time, the current's spin polarisation is 8%, in favour of the majority spin.", "The remaining notes are on the crystal's structure and ground state.", "Another structure of this formula, one built by analogy with a form of FeNi₃, in space group P4/mmm, lies 8 meV per atom below the crystal.", "The magnetic order is undecided, since the lowest states are too close to rank with confidence."]}, "run_times": {"this_property": ["r²SCAN single point with band energies, 3 runs (8 atoms, 800 k-points, spin-polarised): from 12 s (bands at 87 k-points) to 21 s (bands at 320 k-points) on 16 vCPUs (AMD EPYC), summing to 49 s.", "BoltzTraP2, band interpolation and Boltzmann transport, 2 runs (8 atoms, 14 bands): 6 s (87 irreducible k-points) and 6 s (180 irreducible k-points) on 4 vCPUs (Intel Xeon).", "Together these used 14 vCPU-minutes."]}}